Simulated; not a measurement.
{"formula": "LaY2Pd2AgIn3", "space_group": "Amm2", "property": "orbital make-up of the electronic states", "method": {"name": "r²SCAN, with Löwdin's projections of the states", "program": "our DFT code", "known_error": "In our tests on 61 crystals, our DFT code and VASP agreed within 0.05 eV on a centre and 1 point on a share nine times in ten, but another choice of orbitals often changes a share by 10 to 60% of itself, and typically moves a centre by 0.1 eV, or by 0.3 for an early metal's d and 0.7 for a metal's p."}, "notes": ["Our DFT code projects the states on free atoms' orbitals, made orthogonal by Löwdin's method, and our own script averages over energy, so counts and shares are approximate.", "A shell's centre is the mean energy of the middle 80% of its filled states, over all its element's atoms, and its marks are the means around their 10% and 90% points. Its count includes its share of the bonds, so a formally empty shell has one too.", "Energies are from the Fermi level, and states are counted down to −12 eV, or −17 for La 5d, Y 4d, In 5s and In 5p. A shell may have gaps between its marks, so its centre is a mean and needn't be a level. Weight in a distant band can pull a mark far out, and the centre too.", "Densities of states are of both spins, and are converged to about 5%, except beside narrow peaks and in dips. Those at the Fermi level are averaged over about 0.1 eV, so beside a steep edge they take in its tail.", "The rest of the states lies in shells that aren't named, such as most elements' outer s, or in no orbital, as between the atoms. Most metals' empty p shells aren't projected on, so their neighbours' counts and shares take in part of that weight.", "The d shells of La and Y are wide enough to take in part of the neighbours' states, so their weight in the filled states and at the Fermi level can be too high.", "The f shell of La is empty in the free atom, so its count is mixed in from other states, and its weight in the filled states and at the Fermi level depends much on the projection.", "These states are calculated without spin–orbit coupling, which would split In 5p."], "structure": {"cell": {"a": 3.884, "b": 13.584, "c": 7.863}, "sites": [["La", "2a", 0, 0, 0], ["Y", "4d", 0, 0.205, 0.3805], ["Pd", "4e", 0.5, 0.1689, 0.0848], ["Ag", "2a", 0, 0, 0.5861], ["In", "2b", 0.5, 0, 0.3294], ["In", "4e", 0.5, 0.1355, 0.7141]], "relaxed_in": "r²SCAN", "starting_structure": "a calculated one from the Open Quantum Materials Database"}, "values": {"filled_shells": {"La 5d": {"electrons_per_atom": 2.2, "centre_eV": -2.21, "lower_mark_eV": -5.5, "upper_mark_eV": -0.2}, "La 4f": {"electrons_per_atom": 0.2, "centre_eV": -1.7, "lower_mark_eV": -3.9, "upper_mark_eV": -0.2}, "Y 4d": {"electrons_per_atom": 2.0, "centre_eV": -2.12, "lower_mark_eV": -5.4, "upper_mark_eV": -0.2}, "Pd 4d": {"electrons_per_atom": 9.3, "centre_eV": -3.25, "lower_mark_eV": -3.8, "upper_mark_eV": -2.4}, "Ag 4d": {"electrons_per_atom": 9.7, "centre_eV": -5.48, "lower_mark_eV": -6.3, "upper_mark_eV": -4.7}, "In 5s": {"electrons_per_atom": 1.2, "centre_eV": -5.68, "lower_mark_eV": -7.5, "upper_mark_eV": -1.9}, "In 5p": {"electrons_per_atom": 2.3, "centre_eV": -2.2, "lower_mark_eV": -5.4, "upper_mark_eV": -0.3}}, "states_at_the_fermi_level_per_eV_per_atom": 0.57, "mean_states_per_eV_per_atom_in_ranges_from_the_fermi_level": {"−1.5 to 0 eV": 0.55, "−0.3 to 0 eV": 0.69, "0 to 0.3 eV": 0.43, "0 to 1.5 eV": 0.5}, "shares_at_the_fermi_level_percent": {"In 5p": 36, "Y 4d": 28, "La 5d": 16, "Pd 4d": 5, "In 5s": 2, "La 4f": 2, "Ag 4d": 1, "the rest": 10}, "states_at_the_fermi_level_per_eV_per_atom_of_its_element": {"La 5d": 0.81, "La 4f": 0.084, "Y 4d": 0.72, "Pd 4d": 0.13, "Ag 4d": 0.056, "In 5s": 0.034, "In 5p": 0.61}}, "ground_state": {"method": "r²SCAN", "program": "our DFT code", "energy_above_hull_meV_per_atom": 24, "magnetic_order": "none"}, "notes_on_the_results": {"notes": ["Within 1.5 eV of the Fermi level the density of states, per eV and atom and averaged over about 0.1 eV, is highest (0.82) at +1.40 eV. Within 1.5 eV of the Fermi level it is lowest (0.29) at +0.65 eV."]}, "run_times": {"this_property": ["Our DFT code, r²SCAN single point with density of states (9 atoms, 225 k-points, 1,700-point k-mesh for the density of states): 40 s on 16 vCPUs (AMD EPYC)."]}}